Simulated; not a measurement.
{"formula": "Ca3Ir2Ge2", "space_group": "Pbcm", "property": "orbital make-up of the electronic states", "method": {"name": "r²SCAN, with Löwdin's projections of the states", "program": "our DFT code", "known_error": "In our tests on 61 crystals, our DFT code and VASP agreed within 0.05 eV on a centre and 1 point on a share nine times in ten, but another choice of orbitals often changes a share by 10 to 60% of itself, and typically moves a centre by 0.1 eV, or by 0.3 for an early metal's d and 0.7 for a metal's p."}, "notes": ["Our DFT code projects the states on free atoms' orbitals, made orthogonal by Löwdin's method, and our own script averages over energy, so counts and shares are approximate.", "A shell's centre is the mean energy of the middle 80% of its filled states, over all its element's atoms, and its marks are the means around their 10% and 90% points. Its count includes its share of the bonds, so a formally empty shell has one too.", "Energies are from the Fermi level, and states are counted down to −12 eV, or −17 for Ge 4s and Ge 4p. A shell may have gaps between its marks, so its centre is a mean and needn't be a level. Weight in a distant band can pull a mark far out, and the centre too.", "Densities of states are of both spins, and are converged to about 5%, except beside narrow peaks and in dips. Those at the Fermi level are averaged over about 0.1 eV, so beside a steep edge they take in its tail.", "The rest of the states lies in shells that aren't named, such as most elements' outer s, or in no orbital, as between the atoms. Most metals' empty p shells aren't projected on, so their neighbours' counts and shares take in part of that weight.", "The empty d shell of Ca is projected on for the shares, and not for the counts.", "The d shell of Ca is wide enough to take in part of the neighbours' states, so its weight at the Fermi level can be too high.", "These states are calculated without spin–orbit coupling, which would split Ir 5d."], "values": {"filled_shells": {"Ir 5d": {"electrons_per_atom": 8.4, "centre_eV": -2.43, "lower_mark_eV": -4.2, "upper_mark_eV": -1.1}, "Ge 4s": {"electrons_per_atom": 1.6, "centre_eV": -8.88, "lower_mark_eV": -10.0, "upper_mark_eV": -4.7}, "Ge 4p": {"electrons_per_atom": 3.5, "centre_eV": -2.84, "lower_mark_eV": -4.9, "upper_mark_eV": -0.5}}, "states_at_the_fermi_level_per_eV_per_atom": 0.32, "mean_states_per_eV_per_atom_in_ranges_from_the_fermi_level": {"−1.5 to 0 eV": 0.54, "−0.3 to 0 eV": 0.38, "0 to 0.3 eV": 0.33, "0 to 1.5 eV": 0.44}, "shares_at_the_fermi_level_percent": {"Ge 4p": 33, "Ir 5d": 32, "Ca 3d": 22, "Ge 4s": 1, "the rest": 12}, "states_at_the_fermi_level_per_eV_per_atom_of_its_element": {"Ca 3d": 0.16, "Ir 5d": 0.36, "Ge 4s": 0.014, "Ge 4p": 0.37}}, "structure": {"cell": {"a": 5.739, "b": 7.787, "c": 13.497}, "sites": [["Ca", "4d", 0.1295, 0.2331, 0.25], ["Ca", "8e", 0.3616, 0.6093, 0.5988], ["Ir", "8e", 0.1395, 0.5259, 0.0914], ["Ge", "4c", 0.0982, 0.25, 0], ["Ge", "4d", 0.349, 0.5806, 0.25]], "relaxed_in": "r²SCAN", "starting_structure": "a calculated one from the Alexandria database"}, "ground_state": {"method": "r²SCAN", "program": "our DFT code", "energy_above_hull_meV_per_atom": 0, "magnetic_order": "none"}, "notes_on_the_results": {"notes": ["Within 1.5 eV of the Fermi level the density of states, per eV and atom and averaged over about 0.1 eV, is highest (0.79) at −1.00 eV. Within 1.5 eV of the Fermi level it is lowest (0.26) at +0.40 eV."]}, "run_times": {"this_property": ["Our DFT code, r²SCAN single point with density of states, 2 runs (28 atoms, 90 k-points, 540-point k-mesh for the density of states): 60 s to 2.8 min each on 16 vCPUs.", "Of these, the runs added for the analysis of the shells (methods run: r²SCAN) used 16 vCPU-minutes.", "Of these, the runs added for the analysis of the Fermi level (methods run: r²SCAN) used 44 vCPU-minutes.", "A calculation may also rest on runs that weren't added for it."]}}